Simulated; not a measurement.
{"formula": "Y8SnBi3Te4", "space_group": "R-3m", "property": "electric field gradients and quadrupole couplings", "method": {"name": "r²SCAN+rVV10", "program": "dft", "known_error": "In our tests on 74 crystals, 83 quadrupole couplings of various elements lay typically 10% from the measured ones, and within 25% four times in five, though small ones can be far off."}, "notes": ["The gradients are for atoms at rest. Vzz is the tensor's principal value of largest size. A coupling is the size of eQVzz/h, for the isotope's tabulated quadrupole moment Q (Stone, IAEA, INDC(NDS)-0833, 2021, and for Bi arXiv:2503.19488). A site's number counts its element's sites in the structure's order. The gradients are calculated with harder PAW data than usual, which can change the gradients at elements other than Bi by about a tenth.", "Spin–orbit coupling is left out, which can move the gradients at and beside Sn, Bi and Te. In our tests it moved some heavy elements' by next to nothing, and Bi's in Bi₂Se₃ by over half."], "caution": "Some of these results are doubtful; see the notes after them.", "structure": {"cell": {"a": 8.801, "c": 21.472}, "sites": [["Y", "6c", 0, 0, 0.2514], ["Y", "18h", 0.1633, 0.8367, 0.0805], ["Sn", "3a", 0, 0, 0], ["Bi", "9e", 0.5, 0, 0], ["Te", "3b", 0, 0, 0.5], ["Te", "9d", 0.5, 0, 0.5]], "relaxed_in": "r²SCAN+rVV10", "starting_structure": "a calculated one from the Alexandria database"}, "values": {"sites": {"Y1": {"Vzz_1e21_V_per_m2": 0.21, "asymmetry": 0.0}, "Y2": {"Vzz_1e21_V_per_m2": -1.39, "asymmetry": 0.17}, "Sn": {"Vzz_1e21_V_per_m2": 1.29, "asymmetry": 0.0}, "Bi": {"Vzz_1e21_V_per_m2": 3.92, "asymmetry": 0.38, "Vzz_axis": "at 47° to its shortest bond (to Y)", "isotope": "209Bi", "quadrupole_coupling_size_MHz": 40.0, "highest_NQR_line_MHz": 6.59}, "Te1": {"Vzz_1e21_V_per_m2": -2.85, "asymmetry": 0.0}, "Te2": {"Vzz_1e21_V_per_m2": -2.77, "asymmetry": 0.41}}}, "ground_state": {"method": "r²SCAN+rVV10", "program": "dft", "energy_above_hull_meV_per_atom": 7, "magnetic_order": "none"}, "notes_on_the_results": {"notes": ["At Bi, a coarser mesh of k-points changes the gradient by 8%.", "By Löwdin's projections, Bi's p orbital along the axis of Vzz holds 1.33 electrons, and the two across it 1.32 each on average. These counts move charge from anions to cations, so they compare only between sites with like neighbours, and to about 0.03 electron. In our tests an imbalance of under 0.2 electron followed the gradient poorly.", "At Y1, Y2, Sn, Te1 and Te2, a coarser mesh of k-points may change the gradient by up to a quarter, or by 0.04 × 10²¹ V/m² where it is small."]}, "run_times": {"this_property": ["r²SCAN+rVV10 single point with electric field gradients, 2 runs (16 atoms, 800 eV cutoff): 24 s (6×6×6 k-mesh) and 56 s (432 k-points) on 16 vCPUs (AMD EPYC).", "r²SCAN+rVV10 single point (16 atoms, 8×8×8 k-mesh): 39 s on 16 vCPUs (AMD EPYC).", "Together these used 32 vCPU-minutes."]}}